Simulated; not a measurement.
{"formula": "TiMo2GaC2", "space_group": "P6_3/mmc", "property": "electric field gradients and quadrupole couplings", "method": {"name": "r²SCAN", "program": "dft", "known_error": "In our tests on 74 crystals, 83 quadrupole couplings of various elements lay typically 10% from the measured ones, and within 25% four times in five, though small ones can be far off."}, "notes": ["The gradients are for atoms at rest. Vzz is the tensor's principal value of largest size. A coupling is the size of eQVzz/h, for the isotope's tabulated quadrupole moment Q (Stone, IAEA, INDC(NDS)-0833, 2021)."], "caution": "Some of these results are doubtful; see the notes after them.", "structure": {"cell": {"a": 2.996, "c": 18.567}, "sites": [["Ti", "2a", 0, 0, 0], ["Mo", "4f", "1/3", "2/3", 0.1346], ["Ga", "2b", 0, 0, 0.25], ["C", "4f", "1/3", "2/3", 0.5689]], "relaxed_in": "r²SCAN", "starting_structure": "a guess, made by putting other elements into another crystal's structure, and relaxing or resizing it with learned potentials"}, "values": {"sites": {"Ti": {"Vzz_1e21_V_per_m2": 1.05, "asymmetry": 0.0, "isotope": "49Ti", "quadrupole_coupling_size_MHz": 6.25, "highest_NQR_line_MHz": 1.34}, "Mo": {"Vzz_1e21_V_per_m2": 1.89, "asymmetry": 0.0, "isotope": "95Mo", "quadrupole_coupling_size_MHz": 1.01, "highest_NQR_line_MHz": 0.302}, "Ga": {"Vzz_1e21_V_per_m2": -13.4, "asymmetry": 0.0, "Vzz_axis": "along c", "isotope": "69Ga", "quadrupole_coupling_size_MHz": 55.5, "highest_NQR_line_MHz": 27.8}, "C": {"Vzz_1e21_V_per_m2": -0.48, "asymmetry": 0.0}}}, "ground_state": {"method": "r²SCAN", "program": "dft", "energy_above_hull_meV_per_atom": 0, "magnetic_order": "none"}, "notes_on_the_results": {"notes": ["By Löwdin's projections, Ga's p orbital along the axis of Vzz holds 0.96 electrons, and the two across it 0.63 each on average. These counts move charge from anions to cations, so they compare only between sites with like neighbours, and to about 0.03 electron. In our tests such counts followed large changes of a gradient, but not always those of about 10%.", "At Ti, Mo and C, a coarser mesh of k-points may change the gradient by up to a quarter, or by 0.04 × 10²¹ V/m² where it is small."]}, "run_times": {"this_property": ["r²SCAN single point with electric field gradients (12 atoms, 1,764 k-points): 9 s on 16 vCPUs (AMD EPYC).", "r²SCAN single point with electric field gradients (12 atoms, 867 k-points): 14 s on 4 vCPUs (AMD EPYC).", "r²SCAN single point (12 atoms, 867 k-points): 19 s on 4 vCPUs (AMD EPYC).", "Together these used 4.6 vCPU-minutes."]}}